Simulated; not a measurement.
{"material": "amorphous In₇₆Si₂₄ oxide", "nominal_atomic_percent": {"In": 29.01, "O": 61.83, "Si": 9.16}, "how_its_cells_were_made": "The learned potential PET-MAD-S 1.6 cooled 6 melts of about 99 atoms (starting temperature 3400 to 4100 K) at 75 to 90 K/ps, with its pressure corrected to DFT's, to 45% of their starting temperature, and then to 300 K in a few ps. VASP, in r²SCAN+rVV10 without spin, then relaxed each glass's atoms and volume at 0 K. Springs kept the hot anions from pairing. So fast a quench leaves more disorder than a real glass has, and the composition may really crystallise or unmix.", "cell": "Number 2 of 6. One cell's values scatter about the glass's.", "atoms_in_the_cell": {"In": 30, "O": 63, "Si": 9}, "structure": {"method": "A learned potential's quench, last relaxed in r²SCAN+rVV10 by our DFT code.", "cubic_cell_side_angstrom": 10.926, "positions_angstrom": {"In": [[0.84, 4.57, 4.57], [8.05, 9.21, 9.86], [2.65, 2.99, 1.38], [9.92, 3.99, 7.43], [4.27, 1.6, 4.39], [10.51, 2.08, 3.08], [8.63, 5.47, 3.66], [5.69, 8.04, 7.29], [9.9, 7.62, 0.92], [9.54, 0.87, 8.35], [4.46, 4.76, 5.33], [6.31, 9.89, 4.86], [0.78, 0.99, 5.8], [3.95, 7.91, 3.35], [4.96, 0.09, 1.47], [2.0, 10.57, 3.01], [1.84, 1.38, 8.96], [4.05, 4.42, 9.88], [0.37, 8.75, 8.06], [8.06, 2.1, 5.66], [0.95, 5.77, 9.53], [0.16, 8.09, 4.3], [6.75, 1.86, 10.09], [10.14, 3.77, 0.49], [2.93, 9.5, 6.24], [7.53, 2.77, 2.14], [5.28, 2.28, 7.27], [9.0, 10.35, 2.86], [7.77, 5.3, 9.79], [2.36, 8.76, 0.23]], "O": [[1.12, 2.59, 4.44], [5.23, 10.84, 10.24], [9.57, 3.74, 5.35], [10.24, 8.58, 6.11], [3.84, 1.01, 8.19], [2.28, 5.23, 0.11], [7.31, 9.23, 6.74], [1.33, 10.48, 7.32], [9.66, 0.77, 1.39], [0.63, 2.57, 1.31], [2.14, 8.72, 4.28], [0.39, 2.17, 7.56], [2.49, 5.56, 5.57], [0.04, 5.8, 1.03], [9.37, 3.83, 2.48], [4.79, 3.45, 3.61], [4.33, 9.48, 7.92], [8.24, 7.03, 2.25], [5.68, 5.76, 9.91], [2.75, 0.31, 5.03], [7.65, 6.2, 5.26], [3.61, 9.46, 1.9], [7.55, 9.44, 1.41], [3.78, 2.94, 6.04], [2.66, 10.37, 9.79], [3.83, 7.64, 10.22], [2.81, 2.74, 10.2], [5.53, 0.21, 3.46], [4.46, 4.25, 1.16], [4.66, 8.59, 5.45], [2.02, 7.7, 7.1], [6.3, 8.18, 9.32], [5.66, 3.24, 9.03], [9.37, 0.32, 6.27], [3.28, 1.28, 2.37], [9.35, 9.55, 8.11], [10.61, 6.13, 4.02], [0.11, 0.15, 3.9], [8.05, 3.51, 10.91], [2.8, 5.39, 8.31], [2.13, 7.28, 1.87], [6.77, 4.68, 2.55], [8.65, 7.12, 10.27], [7.96, 0.34, 9.61], [8.4, 1.52, 3.62], [5.57, 5.99, 6.83], [0.01, 0.87, 9.95], [6.56, 3.83, 5.97], [0.82, 7.8, 9.87], [0.45, 5.63, 7.27], [5.9, 7.43, 0.96], [8.08, 5.32, 7.74], [9.93, 9.53, 10.82], [4.55, 5.91, 3.45], [1.93, 4.69, 2.66], [8.4, 2.51, 7.75], [8.39, 9.57, 4.64], [6.08, 8.33, 3.32], [6.16, 1.73, 1.11], [10.24, 4.51, 9.49], [10.4, 8.79, 2.53], [1.14, 10.42, 1.06], [6.19, 1.03, 5.89]], "Si": [[10.67, 10.89, 0.37], [6.97, 8.03, 2.02], [5.14, 4.64, 2.56], [4.11, 10.59, 9.09], [1.64, 5.8, 1.52], [8.9, 9.59, 6.31], [5.37, 7.31, 10.37], [2.02, 6.07, 7.04], [7.07, 5.32, 6.46]]}}, "density": {"method": "The volume that VASP's r²SCAN+rVV10 gave after the learned potential's quench.", "known_error": "It was 4% from the measured density (root mean square) in 45 oxide glasses and dense films.", "g_per_cm3": 5.99}, "thermal_conductivity": {"method": "Calculated by the harmonic theory of Allen and Feldman, in r²SCAN+rVV10 without spin, by our plane-wave PAW DFT code. That relaxed the cell's atoms again at its volume, to 0.003 eV/Å, and found its force constants by perturbation theory, at 500 eV and Γ. They were interpolated to 4×4×4 wavevectors, with the long-ranged forces of the Born charges. A mode's diffusivity sums its couplings to the others by the heat flux, and we gave that sum's delta function a Gaussian's standard deviation of 1.1 meV, which is four spacings of the lower half of the modes. The modes have Bose–Einstein statistics, and the structure is frozen at every temperature. Anharmonicity, the long free paths of sound waves, any electrons' heat and a film's interfaces are left out.", "known_error": "It usually reads low, and it failed its check on films. For about 55 bulk oxide glasses at room temperature, it gave a median 0.8 of the measured value, and 0.65 to 1.1 for eight in ten. About a quarter of those were measured as diffusivities, which we multiplied by our own heat capacities. For 19 oxide and nitride films the median was 0.8 too, but that range was 0.5 to 1.6, and it predicted the changes between one laboratory's films no better than assuming none. In–Zn and In–Ga–Zn oxides read 0.45 to 0.75, and no oxide of Hf or Zr could be checked. Other temperatures are nearly unchecked, and the cold values can be much lower still, as Si₃N₄'s was at 100 K.", "at_300_k_w_per_m_k": 0.663, "along_x_y_and_z_at_300_k_w_per_m_k": [0.627, 0.647, 0.714], "by_temperature_w_per_m_k": {"100 K": 0.401, "150 K": 0.509, "200 K": 0.58, "250 K": 0.629, "300 K": 0.663, "400 K": 0.705, "500 K": 0.728, "600 K": 0.742}}, "dielectric_response": {"method": "Perturbation theory in r²SCAN+rVV10 by our DFT code, on a shifted 2×2×2 mesh, with the ions' part from the harmonic modes at Γ. One soft mode can dominate that part in a cell.", "known_error": "These weren't themselves checked against measurements. In 356 oxide cells both constants were a median 2% above those of a method in VASP, whose static constant erred by about 25% against measured oxides. That one was 1.6 to 1.8 times too high for five of nine films with much La or Zr, and only 0.4 to 0.6 of the four highest measured constants, those of Nb₂O₅, SrTa₂O₆, LaLuO₃ and a bismuth borate.", "electronic_dielectric_constant": 3.88, "static_dielectric_constant": 13.6, "mean_born_charges_e": {"In": 3.26, "O": -2.02, "Si": 3.28}}, "run_times": ["r²SCAN+rVV10 relaxation, perturbation theory with a field and Allen–Feldman sums in our DFT code (102 atoms): 583 s on 16 vCPUs (AMD EPYC)."]}